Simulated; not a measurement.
{"formula": "BaCuScTe3", "space_group": "Cmcm", "property": "orbital make-up of the electronic states", "method": {"name": "r²SCAN+rVV10, with Löwdin's projections of the states", "program": "our DFT code", "known_error": "In our tests on 61 crystals, our DFT code and VASP agreed within 0.05 eV on a centre and 1 point on a share nine times in ten, but another choice of orbitals often changes a share by 10 to 60% of itself, and typically moves a centre by 0.1 eV, or by 0.3 for an early metal's d and 0.7 for a metal's p."}, "notes": ["Our DFT code projects the states on free atoms' orbitals, made orthogonal by Löwdin's method, and our own script averages over energy, so counts and shares are approximate.", "A shell's centre is the mean energy of the middle 80% of its filled states, over all its element's atoms, and its marks are the means around their 10% and 90% points. Its count includes its share of the bonds, so a formally empty shell has one too.", "Energies are from the valence-band top, and states are counted down to −12 eV, or −17 for Ba 5p, Sc 3d, Te 5s and Te 5p. A shell may have gaps between its marks, so its centre is a mean and needn't be a level. Weight in a distant band can pull a mark far out, and the centre too.", "The shares of the highest filled and the lowest empty state are means over any states that are degenerate with them. Those within 0.3 eV can differ, since a flatter band nearby can outweigh that state.", "The rest of the states lies in shells that aren't named, such as most elements' outer s, or in no orbital, as between the atoms. Most metals' empty p shells aren't projected on, so their neighbours' counts and shares take in part of that weight.", "The empty d shell of Ba is projected on for the shares, and not for the counts.", "The d shells of Ba and Sc are wide enough to take in part of the neighbours' states, so their weight in the filled states can be too high.", "These states are calculated without spin–orbit coupling, which would split Ba 5p and Te 5p.", "The remaining notes are on the crystal's structure and ground state.", "r²SCAN+rVV10 puts Cu's and Ag's filled d levels too high, so such a compound's gap is typically 0.6 to 1.1 eV too narrow, and can close.", "With spin–orbit coupling a gap in r²SCAN+rVV10 is usually too narrow, so it needn't be nearer the real one than the gap without."], "structure": {"cell": {"a": 4.317, "b": 14.66, "c": 10.984}, "sites": [["Ba", "4c", 0, 0.2485, 0.25], ["Cu", "4c", 0, 0.5344, 0.25], ["Sc", "4a", 0, 0, 0], ["Te", "4c", 0, 0.9329, 0.25], ["Te", "8f", 0, 0.3672, 0.5523]], "relaxed_in": "r²SCAN+rVV10", "starting_structure": "a calculated one from the Open Quantum Materials Database"}, "values": {"filled_shells": {"Ba 5p": {"electrons_per_atom": 6.0, "centre_eV": -13.89, "lower_mark_eV": -14.1, "upper_mark_eV": -13.2}, "Cu 3d": {"electrons_per_atom": 9.8, "centre_eV": -2.52, "lower_mark_eV": -3.6, "upper_mark_eV": -1.3}, "Sc 3d": {"electrons_per_atom": 1.7, "centre_eV": -2.69, "lower_mark_eV": null, "upper_mark_eV": -1.2}, "Te 5s": {"electrons_per_atom": 1.8, "centre_eV": -11.25, "lower_mark_eV": -12.0, "upper_mark_eV": -9.7}, "Te 5p": {"electrons_per_atom": 5.0, "centre_eV": -2.88, "lower_mark_eV": -4.6, "upper_mark_eV": -1.1}}, "shares_within_0.3_eV_of_the_valence_band_top_percent": {"Te 5p": 73, "Cu 3d": 20, "Sc 3d": 3, "Ba 5d": 2, "the rest": 2}, "shares_within_0.3_eV_of_the_conduction_band_bottom_percent": {"Sc 3d": 60, "Ba 5d": 24, "Te 5p": 6, "Cu 3d": 3, "the rest": 7}, "shares_of_the_highest_filled_state_percent": {"Te 5p": 79, "Cu 3d": 19, "the rest": 1}, "shares_of_the_lowest_empty_state_percent": {"Sc 3d": 56, "Ba 5d": 29, "Cu 3d": 4, "Te 5p": 3, "the rest": 8}}, "ground_state": {"method": "r²SCAN+rVV10", "program": "our DFT code", "energy_above_hull_meV_per_atom": 0, "magnetic_order": "none"}, "notes_on_the_results": {"notes": ["Part of Sc 3d lies far down, among the s bands, which pull its lower mark down to −7.3 eV, so that isn't given as a value.", "The highest energy at which Ba 5p holds most of the states is −13.67 eV, and the next band begins 1.25 eV above that.", "The remaining notes are on the crystal's structure and ground state.", "The crystal's relaxation began in space group Pnma with 24 atoms in the primitive cell, and ended within 0.03 Å of the higher symmetry of space group Cmcm."]}, "run_times": {"this_property": ["Our DFT code, r²SCAN+rVV10 single point with density of states, 2 runs (12 atoms, 147 k-points, 980-point k-mesh for the density of states): 35 to 56 s each on 16 vCPUs.", "Of these, the runs added for the analysis of the shells (methods run: r²SCAN+rVV10) used 9.3 vCPU-minutes.", "Of these, the runs added for the analysis of the band edges (methods run: r²SCAN+rVV10) used 15 vCPU-minutes.", "A calculation may also rest on runs that weren't added for it."]}}